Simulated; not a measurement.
{"formula": "LaY7O12", "space_group": "C2/c", "property": "point defect", "of": {"defect": "Sm on La's site"}, "method": {"name": "HSE06 supercell at one k-point, with the atoms held where r²SCAN left them after a search in PBEsol, and corrected for its size, with the 4f electrons of Sm held in the core, as many as Sm³⁺ has", "program": "VASP 6.6.1, with our DFT code for the band gap and the permittivities, and pydefect 0.10.1 for the correction", "known_error": "This sort of defect wasn't checked systematically, but donors' levels deeper than 0.1 eV were 0.3 eV from measured ones on average, and anion vacancies' 0.5 eV; any level at which the 4f shell of Sm gains or loses an electron is missing, and so is any charge that needs one."}, "notes": ["Charges from +2 to −2 were calculated, in a supercell of 80 atoms whose images lie 10.7 Å apart. There, at one mean-value k-point, away from Γ, VASP relaxed 15 defect structures with PBEsol, and then, with r²SCAN, the best at each charge that the defect held. A relaxation stops, often at its first step in the second functional, once it is predicted to gain under 4 meV more in the first or 8 meV in the second, and that gain is counted. One that runs out of steps may have up to 50 meV left. The size correction (after Kumagai and Oba) uses a static permittivity of 13.7 to 13.8 by axis.", "An electron that might trap itself beside it wasn't sought.", "The remaining notes are on the crystal's structure and ground state.", "The gap in r²SCAN is typically 20 to 30% too narrow, by our tests."], "caution": "Some of these results are doubtful; see the notes after them.", "structure": {"cell": {"a": 15.083, "b": 10.706, "c": 10.697, "beta": 134.75}, "sites": [["La", "4a", 0, 0, 0], ["Y", "4b", 0, 0.5, 0], ["Y", "4e", 0, 0.2235, 0.25], ["Y", "4e", 0, 0.7151, 0.25], ["Y", "8f", 0.2194, 0.2513, 0.721], ["Y", "8f", 0.2463, 0.4982, 0.5269], ["O", "8f", 0.0967, 0.3718, 0.4577], ["O", "8f", 0.1067, 0.1333, 0.7555], ["O", "8f", 0.1278, 0.3584, 0.0296], ["O", "8f", 0.1333, 0.1453, 0.2381], ["O", "8f", 0.1407, 0.404, 0.7699], ["O", "8f", 0.1463, 0.107, 0.5146]], "relaxed_in": "r²SCAN", "starting_structure": "an ordered model of a disordered alloy, made by putting other elements into a structure from the Materials Project or the Crystallography Open Database and relaxing it with the learned potential PET-OMat"}, "values": {"stable_charges": null, "transition_levels": null}, "ground_state": {"method": "r²SCAN", "program": "our DFT code", "energy_above_hull_meV_per_atom": 13, "magnetic_order": "none"}, "notes_on_the_results": {"notes": ["VASP then ran HSE06 on four of the defect's structures and on the perfect cell, with the atoms held. Those are the states that were stable in r²SCAN or might become so, and the hybrid hasn't tested any other charge. The valence-band top is the perfect cell's highest level, moved by r²SCAN's step from its k-point to the true top, and the gap of 5.6 eV is HSE06's by our DFT code.", "Its levels in HSE06 aren't settled, since the study in r²SCAN, with self-interaction taken out, traps a hole on it, and the hybrid binds it less than that study does, and by under 0.6 eV if at all, on a structure from that study.", "Counting from the valence-band top, the study from r²SCAN's energies, in the same gap, has (+1/0) at 0.52 eV; (0/−1) at 5.23 eV. That study's energy at a charge of +1 isn't plain r²SCAN's, whose self-interaction tends to spread a carrier. The trapped hole's energy is taken from its orbital, as calculated in the same structure without that carrier. Not all of that study's levels are settled.", "These further numbers aren't settled. By HSE06's own states, at +1, 0, −1 and −2, (+1/0) lies 0.16 eV above the valence-band top, and (0/−1) lies 0.26 eV below the conduction-band bottom."]}, "run_times": {"this_property": ["Our DFT code, r²SCAN single point (40 atoms, 24 k-points): 9 s on 16 vCPUs (AMD EPYC).", "Our DFT code, HSE06 single point with band energies (40 atoms, 2×2×2 k-mesh, bands at 3 k-points): 4.6 min on 16 vCPUs (AMD EPYC).", "Our DFT code, r²SCAN single point with band energies (40 atoms, 32 k-points, bands at 4 k-points): 17 s on 16 vCPUs (AMD EPYC).", "Our DFT code, r²SCAN DFPT Γ-point phonons, permittivity and Born charges with their ground state (40 atoms, 24 k-points, further k-points of its own for the field's response): 3.0 min on 16 vCPUs (AMD EPYC).", "pydefect, finite-size charge corrections, 25 runs: 2 to 4 s each on 4 vCPUs, summing to 68 s.", "Its runs, timed or not, include those on the perfect crystal, and the semilocal search for the defect's structures."]}}